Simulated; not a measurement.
{"formula": "CuAl5Te8", "space_group": "P-42m", "property": "band gap under pressure", "method": {"name": "r²SCAN+rVV10, from cells of slightly less and more volume with the shape and atoms relaxed, at 0 K", "program": "dft", "known_error": "In our tests of r²SCAN on nine mostly stiff crystals without moments, the gap's dE/d ln V was on average 1.0 eV from the measured one and its dE/dP 7 meV per GPa, though a soft crystal's error per GPa can be many times that."}, "notes": ["The slopes leave out spin–orbit coupling, which can change them.", "The remaining notes are on the crystal's structure and ground state.", "r²SCAN+rVV10 puts Cu's and Ag's filled d levels too high, so such a compound's gap is typically 0.6 to 1.1 eV too narrow, and can close."], "caution": "Some of these results are doubtful; see the notes after them.", "values": {"gap_slope_with_pressure_meV_per_GPa": -42.3, "gap_slope_with_log_volume_eV": 1.63, "least_direct_gap_slope_with_log_volume_eV": null, "hydrostatic_bulk_modulus_GPa": 38.6}, "structure": {"cell": {"a": 5.917, "c": 12.037}, "sites": [["Cu", "1a", 0, 0, 0], ["Al", "1b", 0.5, 0.5, 0.5], ["Al", "4m", 0, 0.5, 0.2441], ["Te", "4n", 0.2338, 0.2338, 0.3831], ["Te", "4n", 0.2593, 0.2593, 0.8839]], "relaxed_in": "r²SCAN+rVV10", "starting_structure": "a calculated one, made by putting other elements into a structure from the Materials Project or the Crystallography Open Database and relaxing it with the learned potential PET-OMat"}, "ground_state": {"method": "r²SCAN+rVV10", "program": "dft", "energy_above_hull_meV_per_atom": 8, "band_gap_eV": 1.15, "band_gap_with_spin_orbit_eV": 1.14, "magnetic_order": "none"}, "notes_on_the_results": {"notes": ["With 2% less and more volume (steps of 0.02 in ln V), and the shape and atoms relaxed, the pressure changes by +0.81 and −0.74 GPa, which is a bulk modulus of 38.6 GPa. Each 1% of volume changes a by 0.32% and c by 0.37%.", "The r²SCAN+rVV10 gap changes by −32 meV when squeezed and by +33 meV when stretched, so dE/d ln V is 1.63 eV and dE/dP is −42.3 meV per GPa.", "The least direct gap changes by −40 meV when squeezed and by −10 meV when stretched. Those make no single slope. The squeezed side alone gives a dE/d ln V of 2.02 eV and the stretched side −0.50, and neither counts as a result.", "The remaining notes are on the crystal's structure and ground state.", "The crystal lies 8 meV per atom above another structure of this formula, one built by analogy with a form of CuIn₅Te₈, in space group C2."]}, "run_times": {"this_property": ["r²SCAN+rVV10 relaxation in a fixed cell, 5 runs (14 atoms, 100 k-points): from 10 s (1 step) to 40 s (5 steps) on 16 vCPUs (Intel Xeon), summing to 2.2 min.", "r²SCAN+rVV10 single point with band energies, 3 runs (14 atoms, 32 k-points, bands at 47 k-points): 14 to 21 s each on 16 vCPUs (Intel Xeon), summing to 53 s.", "Together these used 49 vCPU-minutes."]}}